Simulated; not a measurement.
{"formula": "Ga2TeS4", "space_group": "I4/m", "property": "point defect", "of": {"defect": "Cl on S's site"}, "method": {"name": "r²SCAN+rVV10 supercell at one k-point, searched from several starting structures in PBEsol, corrected for its size, and set against HSE06's band edges", "program": "VASP 6.6.1, with our DFT code for the band edges and the permittivity, and pydefect 0.10.1 for the correction"}, "notes": ["Charges from +1 to −3 were calculated, in a supercell of 56 atoms whose images lie 11.9 Å apart. There, at one mean-value k-point, away from Γ, VASP relaxed 20 defect structures with PBEsol, and then, with r²SCAN+rVV10, the best at each charge that the defect held. A relaxation stops, often at its first step in the second functional, once it is predicted to gain under 4 meV more in the first or 8 meV in the second, and that gain is counted. One that runs out of steps may have up to 50 meV left. The size correction (after Kumagai and Oba) uses a static permittivity of 8 to 21 by axis.", "Cl₂ is taken as no richer than at 1000 K and 1 bar, and all else is at 0 K.", "The remaining notes are on the crystal's structure and ground state.", "The gap in r²SCAN+rVV10 is typically 20 to 30% too narrow, by our tests."], "caution": "Some of these results are doubtful; see the notes after them.", "values": {"host_band_gap_eV": 2.59, "stable_charges": [1, -1], "further_charges_may_be_stable": true, "transition_levels": [{"charges": "+1/-1", "above_valence_band_eV": 1.49, "below_conduction_band_eV": 1.1}], "formation_energy_with_fermi_level_at_valence_band_top_eV": {"+1": 0.01, "0": 1.74, "-1": 2.98}, "formation_energy_with_fermi_level_in_mid_gap_eV": 1.3, "growth_for_these_energies": {"favours_the_defect": "most", "chemical_potentials_from_elements_at_0_K_eV": {"Cl": -1.23, "S": 0.0}, "in_equilibrium_with": ["the phases into which the crystal would decompose, in its place", "elemental S", "solid Ga₂S₃ from the Materials Project", "solid GaSCl (structure by analogy)"]}, "capture_of_a_carrier": {"charge_before": 0, "captures": "electron", "zero_phonon_line_eV": 1.34, "relaxation_energy_eV": 1.34, "mean_phonon_energy_meV": 12, "huang_rhys_factor": 113.4, "classical_barrier_to_nonradiative_capture_eV": 0.0, "emission_peak_if_radiative_eV": null, "emission_width_at_300_K_eV": null}}, "structure": {"cell": {"a": 7.246, "c": 6.138}, "sites": [["Ga", "4d", 0, 0.5, 0.25], ["Te", "2a", 0, 0, 0], ["S", "8h", 0.1662, 0.333, 0]], "relaxed_in": "r²SCAN+rVV10", "starting_structure": "a calculated one from the Alexandria database"}, "ground_state": {"method": "r²SCAN+rVV10", "program": "our DFT code", "energy_above_hull_meV_per_atom": 8, "magnetic_order": "none"}, "notes_on_the_results": {"notes": ["Aligned by the mean electrostatic potential, HSE06's valence-band top lies 0.35 eV below r²SCAN+rVV10's, and its conduction-band bottom 0.20 eV above r²SCAN+rVV10's, whose gap is 2.03 eV with the supercell's settings. These values leave out spin–orbit coupling, which hardly changes the ground state's gap. Unless it is said below, a deep level stays put while those edges move, so its depth changes by that edge's shift.", "The level (+1/−1) takes more than one electron at once (negative U), and there the charge 0 lies 0.24 eV higher.", "At a charge of +1, it has 2 Ga at 2.39 Å, where S had 2 Ga at 2.30 Å and 1 Te at 2.70 Å (of which 1 Te is now 3.13 Å away). At a charge of −1, it has 2 Ga at 2.42 to 2.84 Å, where S had 2 Ga at 2.30 Å and 1 Te at 2.70 Å (of which 1 Te is now 3.04 Å away), and lies 1.0 Å off the site, and one Te atom has moved 1.0 Å towards the defect's site. At a charge of −3, it has 2 Ga at 2.41 to 2.73 Å, where S had 2 Ga at 2.30 Å and 1 Te at 2.70 Å (of which 1 Te is now 3.40 Å away), and lies 1.3 Å off the site, and one Ga atom has moved 0.9 Å off its site.", "These energies put the crystal 8 meV per atom above its competing phases of other formulas, which is within the functional's error, so it is taken as level with them, which narrows the chemical potentials' range or fixes them.", "At a charge of 0 the defect can capture an electron from the conduction-band bottom, which frees 1.34 eV. The atoms then move, by 15.8 amu^½ Å in mass-weighted distance, and give 1.34 eV to phonons, which is more than that, so it gives off no light. Of that relaxation, 0.14 eV is the correction for the cell's size, mostly for the ions' polarisation beyond it. The motion and its forces are only those within the cell. By the forces that set off that motion, the phonons' mean energy is 12 meV, and so the Huang–Rhys factor is 113. The two states' parabolas cross 0.00 eV up, which is the classical barrier to capture without light. Any error in HSE06's gap passes into these energies. This capture is at the level (0/−1), 1.25 eV above the valence-band top and 1.34 eV below the conduction-band bottom. That isn't among the levels above, since the state at a charge of 0 misses being stable by 0.24 eV where it comes nearest. In that state, with one unpaired electron and 64% of the atoms' spin on one Te, it has 2 Ga at 2.36 Å, where S had 2 Ga at 2.30 Å and 1 Te at 2.70 Å (of which 1 Te is now 3.24 Å away), and lies 0.5 Å off the site. Stiff modes rule the phonons' mean energy, so the Huang–Rhys factor is a lower bound. The electron is taken from its band's edge, though by this method it first traps itself in this crystal, by 0.43 eV, which would lower the zero-phonon line by as much. In our tests in GaN, this method's emission peaks were 0.15 to 0.9 eV too low.", "At a charge of −3, but for the move of the conduction-band bottom to HSE06's, electrons are bound hardly more deeply than in the perfect crystal, if at all, and may lie on the host. So that charge isn't counted. Whether a charge more negative than −1 is stable isn't known, since that turns on an energy that this method can't give.", "These numbers aren't settled, and are only for information. With the Fermi level at the valence-band top, the formation energy came out at 5.55 eV at a charge of −2 and 7.97 eV at −3. Counted from the valence-band top, the runs put the level (−1/−3) at 2.49 eV.", "Only the nearest neighbours are listed, so longer bonds may be left out. HSE06 often makes so wide a gap too narrow, by a few tenths of an eV or, in the widest, by over 2 eV, so levels may lie further from one edge or both than is given, and one just inside the true gap may be missed. The edges' error also passes into the formation energies of charged states, and of those with a shallow or localised carrier."], "on_the_method": {"known_error": "Twenty donors' levels were 0.15 eV from measured ones on average, but the seven deeper than 0.1 eV were 0.4 off and the worst 1.4; formation energies were 0.5 eV off for Schottky and Frenkel pairs, nearly all in halides, and a like calculation of neutral oxygen vacancies was 0.8 eV off."}}, "run_times": {"this_property": ["Our DFT code, r²SCAN single point, 2 runs (7 atoms): 8 s (4×4×4 k-mesh) and 10 s (256 k-points) on 4 vCPUs (AMD EPYC).", "Our DFT code, r²SCAN single point with band energies, 4 runs (7 atoms, 4×4×4 k-mesh): from 7 s (bands at 36 k-points) to 12 s (bands at 79 k-points) on 4 vCPUs (AMD EPYC), summing to 35 s.", "Our DFT code, HSE06 single point with band energies (7 atoms, 4×4×4 k-mesh, bands at 4 k-points): 46 s on 16 vCPUs (AMD EPYC).", "Our DFT code, r²SCAN single point with band energies (7 atoms, 108 k-points, bands at 4 k-points): 7 s on 4 vCPUs (AMD EPYC).", "Our DFT code, r²SCAN DFPT Γ-point phonons, permittivity and Born charges with their ground state (7 atoms, 96 k-points, further k-points of its own for the field's response): 15 s on 16 vCPUs (AMD EPYC).", "pydefect, finite-size charge corrections, 23 runs: 2 to 3 s each on 4 vCPUs, summing to 48 s.", "Its runs, timed or not, include those on the perfect crystal, and any on an element, but not those behind its hull of competing phases."]}}